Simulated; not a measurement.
{"formula": "Si", "space_group": "P6_3/mmc", "property": "infrared spectrum", "method": {"name": "r²SCAN, from the harmonic vibrations at Γ and the Born charges", "program": "dft", "known_error": "In our tests of r²SCAN on 200 measured infrared and Raman lines of 41 crystals, half of the frequencies were within 1.6% and nine in ten within 7%, soft ones worst, but no intensity was compared with a measurement."}, "caution": "The crystal's structure or ground state is in some doubt; see the notes after the results.", "values": {"infrared_active_lines": 0, "strongest_line_cm-1": null, "its_intensity_km_per_mol": null, "total_intensity_km_per_mol": 0.0, "highest_polar_longitudinal_frequency_cm-1": null, "lines": [{"frequency_cm-1": 109, "symmetry": "E2u", "relative_intensity": null, "raman_active": false}, {"frequency_cm-1": 385, "symmetry": "B1g", "relative_intensity": null, "raman_active": false}, {"frequency_cm-1": 416, "symmetry": "B2u", "relative_intensity": null, "raman_active": false}, {"frequency_cm-1": 494, "symmetry": "E2g", "relative_intensity": null, "raman_active": true, "motion": "stretches Si–Si"}, {"frequency_cm-1": 513, "symmetry": "E1g", "relative_intensity": null, "raman_active": true, "motion": "stretches Si–Si"}, {"frequency_cm-1": 513, "symmetry": "A1g", "relative_intensity": null, "raman_active": true, "motion": "stretches Si–Si"}]}, "structure": {"cell": {"a": 3.832, "c": 6.341}, "sites": [["Si", "4f", "1/3", "2/3", 0.0631]], "relaxed_in": "r²SCAN", "starting_structure": "a calculated one from the Materials Project"}, "ground_state": {"method": "r²SCAN", "program": "dft", "energy_above_hull_meV_per_atom": 13, "magnetic_order": "none"}, "notes_on_the_results": {"notes": ["By symmetry, the optical modes are A1g + E1g + E2g, seen in Raman spectra alone; and B1g + B2u + E2u, seen in neither.", "No line absorbs infrared light.", "The lines are at their harmonic, transverse frequencies. Stability away from Γ wasn't calculated. Intensities are areas, averaged over directions and for a mole of the formula as it's written. A relative one has the largest as 100, and is null where symmetry forbids the line. A line with no motion named may still stretch bonds.", "The remaining notes are on the crystal's structure and ground state.", "Another structure of this formula, a measured one (COD 4104917) in space group Fd-3m, lies 13 meV per atom below the crystal.", "At its size, the gap in r²SCAN is typically 20 to 40% too narrow, by our tests, and can be under half the real one."]}, "run_times": {"this_property": ["r²SCAN DFPT Γ-point phonons, permittivity and Born charges with their ground state (4 atoms, 320 k-points, 1,568-point k-mesh for the field's response in a reduced basis): 31 s on 4 vCPUs (AMD EPYC)."]}}